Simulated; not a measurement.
{"formula": "TbZn", "space_group": "Pm-3m", "property": "orbital make-up of the electronic states", "method": {"name": "r²SCAN, with Löwdin's projections of the states", "program": "our DFT code", "known_error": "In our tests on 61 crystals, our DFT code and VASP agreed within 0.05 eV on a centre and 1 point on a share nine times in ten, but another choice of orbitals often changes a share by 10 to 60% of itself, and typically moves a centre by 0.1 eV, or by 0.3 for an early metal's d and 0.7 for a metal's p."}, "notes": ["Our DFT code projects the states on free atoms' orbitals, made orthogonal by Löwdin's method, and our own script averages over energy, so counts and shares are approximate.", "A shell's centre is the mean energy of the middle 80% of its filled states, over all its element's atoms, and its marks are the means around their 10% and 90% points. Its count includes its share of the bonds, so a formally empty shell has one too.", "In our tests against measurement (in arXiv:1505.05245 and arXiv:2007.11150), r²SCAN put the d states of Zn and Cd 1.6 to 3.2 eV too high.", "Energies are from the Fermi level, and states are counted down to −17 eV. A shell may have gaps between its marks, so its centre is a mean and needn't be a level. Weight in a distant band can pull a mark far out, and the centre too.", "Densities of states are of both spins, and are converged to about 5%, except beside narrow peaks and in dips. Those at the Fermi level are averaged over about 0.1 eV, so beside a steep edge they take in its tail.", "The rest of the states lies in shells that aren't named, such as most elements' outer s, or in no orbital, as between the atoms. Most metals' empty p shells aren't projected on, so their neighbours' counts and shares take in part of that weight.", "The d shell of Tb is wide enough to take in part of the neighbours' states, so its weight in the filled states and at the Fermi level can be too high.", "The remaining notes are on the crystal's structure and ground state.", "Tb is calculated as trivalent, with its 4f electrons held in the core, so their moment and levels are left out. Its PAW file is pslibrary's, regenerated with an added f projector that was set by agreement with VASP."], "caution": "The crystal's structure or ground state is in some doubt; see the notes after the results.", "structure": {"cell": {"a": 3.561}, "sites": [["Tb", "1a", 0, 0, 0], ["Zn", "1b", 0.5, 0.5, 0.5]], "relaxed_in": "r²SCAN", "starting_structure": "a measured one from the Crystallography Open Database"}, "values": {"filled_shells": {"Tb 5d": {"electrons_per_atom": 2.6, "centre_eV": -1.77, "lower_mark_eV": -4.7, "upper_mark_eV": -0.2}, "Zn 3d": {"electrons_per_atom": 9.9, "centre_eV": -7.22, "lower_mark_eV": -7.3, "upper_mark_eV": -7.1}}, "states_at_the_fermi_level_per_eV_per_atom": 0.98, "mean_states_per_eV_per_atom_in_ranges_from_the_fermi_level": {"−1.5 to 0 eV": 0.68, "−0.3 to 0 eV": 0.89, "0 to 0.3 eV": 0.96, "0 to 1.5 eV": 0.63}, "shares_at_the_fermi_level_percent": {"Tb 5d": 73, "Zn 3d": 1, "the rest": 26}, "states_at_the_fermi_level_per_eV_per_atom_of_its_element": {"Tb 5d": 1.43, "Zn 3d": 0.022}}, "ground_state": {"method": "r²SCAN", "program": "our DFT code", "energy_above_hull_meV_per_atom": 0, "magnetic_order_without_4f_moments": "ferromagnetic", "kind_of_order_is_decided_in_this_method": false}, "notes_on_the_results": {"notes": ["Within 1.5 eV of the Fermi level the density of states, per eV and atom and averaged over about 0.1 eV, is highest (1.19) at the upper end of that range. Within 1.5 eV of the Fermi level it is lowest (0.20) at +0.85 eV.", "The remaining notes are on the crystal's structure and ground state.", "The magnetic order is undecided, since the lowest states are too close to rank with confidence. DFT often gives a metal weak moments, outside its 4f shells, that the real one lacks, so this one's may not be real."]}, "run_times": {"this_property": ["Our DFT code, r²SCAN single point with density of states, 2 runs (2 atoms, 18×18×18 k-mesh for the density of states, spin-polarised): 13 s (10×10×10 k-mesh) and 17 s (15×15×15 k-mesh) on 4 vCPUs (AMD EPYC)."]}}